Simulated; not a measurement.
{"formula": "Ti2TeSe3", "space_group": "C2/m", "property": "relaxed structure and formation energy", "method": {"name": "r²SCAN+rVV10", "program": "dft", "known_error": "On layered crystals in our tests, it missed measured formation enthalpies by 0.08 eV per atom and volumes by 1.9% on average. Its competing phases and elements may have used any of our builds. Put on one zero, their energies agreed within 0.13 meV per atom in nine of ten, but about one magnetic run in fifty ended in another state."}, "notes": ["A learned potential took the relaxation's first steps, and DFT finished it. No distortion of lower symmetry was looked for, except any that an order of spins or orbitals brings, so the crystal may be unstable against one.", "The values with spin–orbit coupling rest on a further run, with no atom moved. All the others leave it out.", "The hull is built from a list of measured and predicted phases of these elements, in the same method. Most of those were relaxed by a learned potential and then loosely by DFT, which in a few left the potential's cell as it was.", "In our tests the cohesive energies of 22 transition metals missed by 0.4 eV per atom on average, and a compound carries its elements' errors in proportion.", "The states at the Fermi level are averaged over about 0.1 eV.", "A label such as Ti1 counts that element's sites, in the structure's order.", "The formation energy is relative to ω-Ti (lower in r²SCAN+rVV10 than its usual form), trigonal Te and trigonal Se."], "values": {"formation_energy_eV_per_atom": -1.185, "energy_above_hull_meV_per_atom": 5, "cohesive_energy_eV_per_atom": 4.59, "band_gap_eV": 0.0, "states_at_fermi_level_per_eV_per_atom": 0.26, "unenhanced_sommerfeld_coefficient_mJ_per_K2_per_mol_of_atoms": 0.62, "density_g_per_cm3": 5.4, "volume_Å3_per_atom": 23.58, "magnetic_order": "none", "formation_energy_with_spin_orbit_eV_per_atom": -1.185, "band_gap_with_spin_orbit_eV": 0.0, "states_at_fermi_level_with_spin_orbit_per_eV_per_atom": 0.28, "dimensions_of_bonding": 2, "is_polar": false, "nearest_neighbours_Å": {"Ti–Se": 2.51, "Ti–Te": 2.78}, "neighbours": {"Ti1": "4 Se (2 at 2.52, 1 at 2.55 and 1 at 2.58 Å) and 2 Te at 2.78 Å [TiSe₄Te₂ octahedron, angles 80 to 94°]", "Ti2": "5 Se (1 at 2.51 and 4 at 2.56 Å) and 1 Te at 2.79 Å [TiSe₅Te octahedron, angles 84 to 92°]", "Te": "3 Ti (2 at 2.78 and 1 at 2.79 Å)", "Se1": "3 Ti (1 at 2.55 and 2 at 2.56 Å)", "Se2": "3 Ti (2 at 2.52 and 1 at 2.58 Å)", "Se3": "3 Ti (1 at 2.51 and 2 at 2.56 Å)"}, "shortest_distances_of_other_pairs_Å": {"Ti–Ti": 3.51}, "lowest_mixture_of_other_formulas": [{"formula": "TiSe2", "space_group": "P-3m1", "share_of_atoms": 0.5, "formation_energy_eV_per_atom": -1.304, "structure_is_from": "the Materials Project"}, {"formula": "TiTeSe", "space_group": "P3m1", "share_of_atoms": 0.5, "formation_energy_eV_per_atom": -1.076, "structure_is_from": "the Materials Project"}], "energy_above_that_mixture_meV_per_atom": 5}, "structure": {"cell": {"a": 14.067, "b": 3.584, "c": 12.494, "beta": 116.06}, "sites": [["Ti", "4i", 0.2457, 0, 0.1202], ["Ti", "4i", 0.2537, 0, 0.6227], ["Te", "4i", 0.1101, 0, 0.7213], ["Se", "4i", 0.1315, 0, 0.2319], ["Se", "4i", 0.3695, 0, 0.017], ["Se", "4i", 0.3688, 0, 0.5157]], "relaxed_in": "r²SCAN+rVV10", "before_relaxation": {"source": "a calculated one from the Alexandria database", "space_group": "C2/m", "cell": {"a": 14.909, "b": 3.574, "c": 12.484, "beta": 113.53}, "sites": [["Ti", "4i", 0.2479, 0, 0.1218], ["Ti", "4i", 0.2516, 0, 0.6209], ["Te", "4i", 0.1156, 0, 0.7261], ["Se", "4i", 0.141, 0, 0.2389], ["Se", "4i", 0.3612, 0, 0.0095], ["Se", "4i", 0.3634, 0, 0.5127]]}}, "notes_on_the_results": {"notes": ["Through its 2 Te and 4 Se, Ti1 shares edges with 6 Ti. Through its 1 Te and 5 Se, Ti2 shares edges with 6 Ti.", "The strongest bonds, judged by their lengths, form layers, and the shortest contact between those is Te–Se at 3.69 Å.", "Another structure of this formula, one from OQMD in space group Pm, is level with the crystal, and has nearly the same volume.", "No lower state came from starting with parallel spins.", "It has no gap, as the valence and conduction bands overlap, by at least 0.45 eV.", "With spin–orbit coupling it has no gap, as the valence and conduction bands overlap by at least 0.45 eV. Without it there is none, as they overlap by at least 0.45 eV. The two overlaps come from different k-points, so a change in them needn't all be the coupling's."]}, "run_times": {"relaxation_and_ground_state": ["The learned potential PET-MAD, first guess at the structure, which DFT may not use (12 atoms): 17 s on 4 vCPUs (AMD EPYC).", "r²SCAN+rVV10 single point (12 atoms, 40 k-points, spin-polarised): 38 s on 4 vCPUs (Intel Xeon).", "r²SCAN+rVV10 single point, 3 runs (12 atoms, 135 k-points, light settings): from 6 s to 15 s (spin-polarised) on 16 vCPUs (AMD EPYC), summing to 28 s.", "r²SCAN+rVV10 relaxation, 2 runs (12 atoms): 17 s (144 k-points, 7 steps) and 29 s (400 k-points, 4 steps) on 16 vCPUs (AMD EPYC).", "r²SCAN+rVV10 single point with band energies, 3 runs (12 atoms, 225 k-points): from 7 s (bands at 11 k-points) to 16 s (bands at 225 k-points) on 16 vCPUs (AMD EPYC), summing to 31 s.", "r²SCAN+rVV10 single point with density of states (12 atoms, 80 k-points, 640-point k-mesh for the density of states): 10 s on 16 vCPUs (AMD EPYC).", "r²SCAN+rVV10+SOC single point with density of states (12 atoms, 80 k-points, 640-point k-mesh for the density of states): 45 s on 16 vCPUs (AMD EPYC).", "r²SCAN+rVV10+SOC single point with band energies (12 atoms, 80 k-points, bands at 12 k-points): 18 s on 16 vCPUs (AMD EPYC).", "Together these used 51 vCPU-minutes."]}}